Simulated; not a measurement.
{"material": "amorphous Al₄₇Si₂₉P₁₅Li₉ oxide", "family": "silicate glasses and oxynitrides", "design": {"base": "Al", "second": "P", "second_percent": 15, "third": "Si", "third_percent": 29, "fourth": "Li", "fourth_percent": 9, "nitrogen": 0}, "nominal_atomic_percent": {"Al": 17.38, "Li": 3.33, "O": 63.03, "P": 5.55, "Si": 10.72}, "method": "One cell of this glass, which learned potentials quenched from the melt and DFT then relaxed. One cell's values scatter about the glass's. Springs kept the hot anions from pairing. So fast a quench leaves more disorder than a real glass has, and the composition may really crystallise or unmix. VASP then calculated the cells in r²SCAN+rVV10 at one k-point, without spin. A cell counts as relaxed if no force is over 0.15 eV/Å. A learned potential proposes how the ions follow a strain or a field, and directions in which it slides are pinned. That can leave one cell's modulus a fifth too high. The moduli are Voigt's averages, an upper bound. Neighbours are counted within 1.32 times the cation's usual distance to its three nearest anions, and their means are over the cations. The mean bond length averages each kind of bond's median. The formation energy is from the elements' crystals and molecules, whose runs had their own cutoff and k-meshes, with no correction. The electrons' responses are plain r²SCAN's. The spectrum is of independent electrons on a finer mesh, with the empty bands raised by HSE06's shift. Tauc's line is fitted where α is 30,000 to 200,000 per cm, and no gap is given where it ends well below the cells' lowest transitions. The index is at 633 nm, from ε∞ in a finite field, with that spectrum's dispersion.", "check_against_measurements": {"summary": "Against measurements on dense films and bulk glasses of oxides and oxynitrides, this method's mean error, and its root-mean-square error in a change, were: density 1% low and 5% (45 cases); Young's modulus 18% low and 21% (29 cases); index 1% high and 3% (34 cases); dielectric constant κ 3% low and 37% (76 cases); Tauc gap 13% low and 23% (31 cases, and 1 with no value). Over amorphous materials of all sorts, they were 1% high and 2% for 50 bond lengths, and 1% high and 13% for 53 coordination numbers. No formation energy or thermal conductivity was compared.", "properties": {"density": {"bar": "met", "least_change_taken_as_resolved": "12%"}, "Young's modulus": {"bar": "missed, with an error in a change of 21% (23% among films), against a bar of 11% and 64% for predicting no change", "least_change_taken_as_resolved": "26%"}, "refractive index": {"bar": "missed, with an error in a change of 4.1% among films, against a bar of 3.5% and 19% for predicting no change", "least_change_taken_as_resolved": "7%"}, "dielectric constant κ": {"bar": "missed, with an error in a change of 37% (45% among films), against a bar of 15% and 90% for predicting no change", "least_change_taken_as_resolved": "45%"}, "Tauc gap": {"bar": "missed, with an error in a change of 23%, against a bar of 9% and 39% for predicting no change", "least_change_taken_as_resolved": "26%"}, "mean bond length": {"bar": "missed, with an error in a change of 2.7% among films, against a bar of 2% and 22% for predicting no change", "least_change_taken_as_resolved": "4%"}, "mean coordination number": {"bar": "missed, with an error in a change of 13% (15% among films), against a bar of 10% and 69% for predicting no change", "least_change_taken_as_resolved": "17%"}}}, "atoms_in_the_cell": {"Al": 17, "Li": 3, "O": 64, "P": 6, "Si": 11}, "density_g_per_cm3": 2.606, "youngs_modulus_gpa": 84.284, "mean_coordination": 4.108, "mean_bond_length_angstrom": 1.708, "formation_energy_ev_per_atom": -2.946, "bulk_modulus_gpa": 51.114, "shear_modulus_gpa": 34.397, "failures": [], "structure_from_the_learned_potential": {"cubic_cell_side_angstrom": 10.838, "positions_angstrom": {"Al": [[0.96, 8.859, 1.947], [10.595, 8.633, 9.476], [9.476, 5.672, 4.889], [1.407, 10.586, 4.567], [2.935, 7.716, 3.503], [10.815, 4.859, 7.346], [7.449, 4.312, 8.823], [4.482, 10.514, 3.527], [3.279, 5.057, 7.912], [3.272, 9.882, 9.306], [8.978, 7.516, 2.624], [4.311, 4.615, 4.844], [7.853, 0.857, 10.403], [7.889, 8.261, 5.573], [5.575, 7.023, 9.396], [1.756, 6.182, 6.013], [7.542, 0.469, 4.498]], "Li": [[6.019, 0.694, 1.631], [6.538, 1.398, 7.219], [10.126, 2.28, 3.427]], "O": [[8.856, 0.72, 3.218], [6.088, 0.217, 3.569], [0.551, 1.451, 10.198], [1.658, 5.133, 2.014], [8.966, 0.125, 0.746], [7.502, 1.998, 5.352], [3.181, 0.431, 4.65], [4.828, 1.486, 6.26], [8.539, 7.503, 7.067], [7.031, 3.412, 7.433], [10.81, 5.998, 5.985], [0.485, 1.243, 4.865], [1.87, 9.254, 3.482], [3.216, 5.117, 6.098], [10.817, 7.373, 2.378], [4.781, 10.596, 8.94], [4.46, 6.135, 8.49], [3.475, 8.261, 9.962], [1.978, 6.155, 10.474], [6.404, 7.07, 2.773], [7.179, 6.157, 8.725], [8.81, 7.233, 4.367], [0.085, 3.36, 6.517], [5.939, 4.267, 5.14], [3.618, 4.296, 0.439], [5.89, 3.782, 9.993], [1.7, 6.536, 4.127], [6.261, 7.637, 5.369], [0.89, 8.501, 0.062], [7.174, 0.185, 8.718], [2.476, 9.877, 7.771], [1.038, 3.747, 10.743], [8.356, 6.562, 1.349], [2.361, 1.93, 6.475], [4.444, 8.702, 3.714], [9.28, 7.46, 9.465], [2.572, 10.671, 10.659], [9.287, 5.298, 8.168], [3.537, 3.528, 8.724], [8.469, 4.482, 5.506], [8.988, 1.764, 9.367], [2.565, 7.791, 1.688], [0.833, 9.673, 5.954], [6.613, 4.589, 1.636], [0.653, 8.206, 8.03], [8.002, 9.941, 5.434], [10.062, 10.208, 9.299], [6.263, 8.617, 9.015], [5.833, 6.698, 0.233], [8.242, 4.175, 10.368], [8.609, 9.202, 2.449], [1.997, 1.904, 1.307], [3.611, 2.946, 4.523], [6.453, 10.386, 0.035], [7.087, 2.038, 0.708], [4.256, 1.881, 10.752], [10.313, 5.066, 3.473], [4.241, 6.295, 3.969], [0.163, 1.065, 7.61], [10.819, 10.316, 2.25], [3.993, 0.283, 1.978], [2.41, 7.808, 6.324], [10.432, 2.477, 1.567], [1.542, 5.457, 7.809]], "P": [[9.276, 10.541, 2.147], [8.598, 6.705, 8.342], [3.586, 1.776, 5.525], [0.678, 2.367, 0.579], [6.151, 10.095, 9.389], [1.58, 8.895, 7.029]], "Si": [[2.35, 7.654, 0.062], [0.698, 1.913, 6.354], [10.297, 0.924, 9.054], [3.228, 0.941, 0.747], [2.108, 4.815, 0.508], [0.675, 5.96, 2.973], [7.054, 3.607, 0.428], [5.481, 7.394, 4.031], [4.296, 3.366, 10.102], [6.786, 6.229, 1.413], [7.214, 3.532, 5.799]]}}, "structure_relaxed_by_dft": {"cubic_cell_side_angstrom": 10.839, "positions_angstrom": {"Al": [[0.965, 8.871, 1.934], [10.59, 8.632, 9.469], [9.478, 5.674, 4.893], [1.422, 10.587, 4.564], [2.931, 7.726, 3.486], [10.821, 4.862, 7.35], [7.448, 4.313, 8.832], [4.489, 10.513, 3.532], [3.282, 5.059, 7.908], [3.275, 9.883, 9.302], [8.99, 7.518, 2.625], [4.304, 4.614, 4.834], [7.847, 0.863, 10.404], [7.884, 8.248, 5.575], [5.584, 7.022, 9.384], [1.759, 6.183, 6.008], [7.543, 0.469, 4.505]], "Li": [[6.022, 0.687, 1.637], [6.535, 1.397, 7.225], [10.124, 2.258, 3.441]], "O": [[8.858, 0.701, 3.229], [6.092, 0.226, 3.572], [0.533, 1.451, 10.212], [1.669, 5.144, 2.022], [8.944, 0.138, 0.756], [7.513, 1.999, 5.356], [3.19, 0.433, 4.65], [4.83, 1.499, 6.256], [8.533, 7.492, 7.064], [7.027, 3.417, 7.438], [10.813, 5.996, 5.985], [0.493, 1.238, 4.866], [1.872, 9.264, 3.472], [3.217, 5.117, 6.093], [10.821, 7.386, 2.377], [4.787, 10.584, 8.923], [4.466, 6.132, 8.485], [3.478, 8.26, 9.95], [1.979, 6.149, 10.471], [6.395, 7.085, 2.766], [7.183, 6.155, 8.725], [8.815, 7.236, 4.367], [0.094, 3.362, 6.525], [5.928, 4.252, 5.136], [3.626, 4.296, 0.453], [5.897, 3.782, 9.997], [1.702, 6.55, 4.13], [6.263, 7.61, 5.373], [0.886, 8.493, 0.048], [7.176, 0.182, 8.726], [2.474, 9.872, 7.771], [1.051, 3.734, 10.759], [8.362, 6.564, 1.352], [2.367, 1.93, 6.47], [4.441, 8.705, 3.731], [9.267, 7.472, 9.456], [2.572, 10.668, 10.656], [9.296, 5.305, 8.172], [3.537, 3.535, 8.729], [8.46, 4.496, 5.512], [8.978, 1.771, 9.359], [2.569, 7.801, 1.676], [0.839, 9.672, 5.948], [6.615, 4.599, 1.644], [0.645, 8.214, 8.021], [7.971, 9.932, 5.442], [10.054, 10.21, 9.306], [6.274, 8.617, 9.017], [5.837, 6.699, 0.223], [8.247, 4.183, 10.375], [8.607, 9.196, 2.434], [1.99, 1.885, 1.316], [3.603, 2.948, 4.52], [6.44, 10.389, 0.032], [7.085, 2.04, 0.713], [4.253, 1.882, 10.756], [10.314, 5.074, 3.476], [4.237, 6.285, 3.957], [0.176, 1.065, 7.62], [10.81, 10.315, 2.226], [3.998, 0.277, 1.982], [2.41, 7.809, 6.328], [10.432, 2.475, 1.578], [1.549, 5.463, 7.808]], "P": [[9.271, 10.538, 2.144], [8.598, 6.702, 8.338], [3.588, 1.779, 5.521], [0.675, 2.359, 0.594], [6.151, 10.092, 9.389], [1.58, 8.895, 7.026]], "Si": [[2.35, 7.652, 0.05], [0.703, 1.911, 6.358], [10.29, 0.925, 9.057], [3.229, 0.935, 0.751], [2.113, 4.816, 0.516], [0.675, 5.972, 2.974], [7.06, 3.611, 0.438], [5.473, 7.39, 4.032], [4.3, 3.369, 10.108], [6.788, 6.239, 1.412], [7.211, 3.534, 5.801]]}}, "run_times": ["melt and quench on the learned potential PET-MAD-S 1.6 (with VASP's single points, to correct its pressure), 6 runs (99 to 102 atoms): 6,305 to 7,341 s each on 4 vCPUs (AMD EPYC).", "r²SCAN+rVV10 relaxation in VASP, 6 runs (99 to 102 atoms): 190 to 587 s each on 16 vCPUs (AMD EPYC, Intel Xeon).", "r²SCAN response to a field in VASP, 4 runs (99 to 102 atoms): 550 to 1,337 s each on 16 vCPUs (AMD EPYC, Intel Xeon).", "r²SCAN+rVV10 force constants in VASP, 4 runs (99 to 102 atoms): 336 to 661 s each on 16 vCPUs (AMD EPYC, Intel Xeon).", "r²SCAN+rVV10 elastic constants in VASP, 6 runs (99 to 102 atoms): 621 to 1,635 s each on 16 vCPUs (AMD EPYC).", "HSE06 levels in VASP, 4 runs (99 to 102 atoms): 88 to 103 s each on 16 vCPUs (AMD EPYC, Intel Xeon).", "r²SCAN optical spectrum in VASP, 4 runs (99 to 102 atoms): 363 to 835 s each on 16 vCPUs (AMD EPYC, Intel Xeon).", "r²SCAN response to a field in VASP (again, by damped steps, as the Born charges had missed their sum rule) (100 atoms): 1,890 s on 16 vCPUs (AMD EPYC)."]}